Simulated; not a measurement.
{"formula": "Mn3V(PO4)6", "space_group": "R3", "property": "electric field gradients and quadrupole couplings", "method": {"name": "r²SCAN+U (U = 1.7 eV on Mn and 1 eV on V)", "program": "dft", "known_error": "These runs use the DFT code's usual PAW data, as the ground state did."}, "notes": ["The gradients are for atoms at rest. Vzz is the tensor's principal value of largest size. A coupling is the size of eQVzz/h, for the isotope's tabulated quadrupole moment Q (Stone, IAEA, INDC(NDS)-0833, 2021). A site's number counts its element's sites in the structure's order.", "The gradients are those of the magnetic state, whose order, uneven filling of the orbitals or slight distortion can give a site a gradient or an asymmetry that the structure's symmetry forbids. Where it makes a site's atoms differ, the largest is given. An NQR line leaves out the hyperfine field of that order, which would split it.", "The remaining notes are on the crystal's structure and ground state.", "r²SCAN+U can choose the wrong magnetic order, or give one to a crystal that really has none."], "caution": "Some of these results are doubtful; see the notes after them.", "values": {"sites": {"Mn1": {"Vzz_1e21_V_per_m2": -0.04}, "Mn2": {"Vzz_1e21_V_per_m2": -0.06, "asymmetry": 0.0, "isotope": "55Mn", "quadrupole_coupling_size_MHz": 0.473, "highest_NQR_line_MHz": 0.142}, "Mn3": {"Vzz_1e21_V_per_m2": 0.16, "asymmetry": 0.0, "isotope": "55Mn", "quadrupole_coupling_size_MHz": 1.27, "highest_NQR_line_MHz": 0.38}, "V": {"Vzz_1e21_V_per_m2": -0.15, "asymmetry": 0.0, "Vzz_axis": "along c", "isotope": "51V", "quadrupole_coupling_size_MHz": 0.191, "highest_NQR_line_MHz": 0.041}, "P1": {"Vzz_1e21_V_per_m2": 1.63, "asymmetry": 0.23}, "P2": {"Vzz_1e21_V_per_m2": -1.6, "asymmetry": 0.97}, "O1": {"Vzz_1e21_V_per_m2": 9.02, "asymmetry": 0.21, "isotope": "17O", "quadrupole_coupling_size_MHz": 5.59, "highest_NQR_line_MHz": 1.66}, "O2": {"Vzz_1e21_V_per_m2": 10.6, "asymmetry": 0.29, "isotope": "17O", "quadrupole_coupling_size_MHz": 6.55, "highest_NQR_line_MHz": 1.94}, "O3": {"Vzz_1e21_V_per_m2": 10.4, "asymmetry": 0.42, "isotope": "17O", "quadrupole_coupling_size_MHz": 6.47, "highest_NQR_line_MHz": 1.88}, "O4": {"Vzz_1e21_V_per_m2": 11.1, "asymmetry": 0.18, "isotope": "17O", "quadrupole_coupling_size_MHz": 6.87, "highest_NQR_line_MHz": 2.05}, "O5": {"Vzz_1e21_V_per_m2": 10.3, "asymmetry": 0.3, "isotope": "17O", "quadrupole_coupling_size_MHz": 6.39, "highest_NQR_line_MHz": 1.89}, "O6": {"Vzz_1e21_V_per_m2": 9.49, "asymmetry": 0.2, "isotope": "17O", "quadrupole_coupling_size_MHz": 5.87, "highest_NQR_line_MHz": 1.75}, "O7": {"Vzz_1e21_V_per_m2": 10.5, "asymmetry": 0.37, "isotope": "17O", "quadrupole_coupling_size_MHz": 6.51, "highest_NQR_line_MHz": 1.9}, "O8": {"Vzz_1e21_V_per_m2": 10.5, "asymmetry": 0.37, "isotope": "17O", "quadrupole_coupling_size_MHz": 6.5, "highest_NQR_line_MHz": 1.9}}}, "structure": {"cell": {"a": 8.129, "c": 21.41}, "sites": [["Mn", "3a", 0, 0, 0], ["Mn", "3a", 0, 0, 0.2139], ["Mn", "3a", 0, 0, 0.5069], ["V", "3a", 0, 0, 0.7212], ["P", "9b", 0.0015, 0.2858, 0.6087], ["P", "9b", 0.0026, 0.7211, 0.1108], ["O", "9b", -0.019, 0.8076, 0.7704], ["O", "9b", 0.0884, 0.2207, 0.264], ["O", "9b", 0.0822, 0.2172, 0.5562], ["O", "9b", 0.0065, 0.8134, 0.0487], ["O", "9b", 0.1985, 0.7473, 0.8304], ["O", "9b", 0.1478, 0.4798, 0.3366], ["O", "9b", 0.1374, 0.4991, 0.6141], ["O", "9b", 0.2016, 0.7549, 0.1229]], "relaxed_in": "r²SCAN+U (U = 1.7 eV on Mn and 1 eV on V)", "starting_structure": "a calculated one from the Materials Project"}, "ground_state": {"method": "r²SCAN+U", "program": "dft", "energy_above_hull_meV_per_atom": 56, "magnetic_order": "ferrimagnetic", "kind_of_order_is_decided_in_this_method": false}, "notes_on_the_results": {"notes": ["By Löwdin's projections in the DFT code, V's d orbitals hold 3.04 electrons, and dxy + dx²−y² − (dxz + dyz)/2 − dz² is +0.01, with z along the axis of Vzz. These counts move charge from anions to cations, so they compare only between sites with like neighbours, and to about 0.03 electron. A positive imbalance makes Vzz more positive, but uneven p orbitals, which aren't counted, often outweigh it.", "At Mn1, Mn2, Mn3, P1, P2, O1, O2, O3, O4, O5, O6, O7 and O8, a coarser mesh of k-points may change the gradient by up to a quarter, or by 0.04 × 10²¹ V/m² where it is small.", "At Mn1 the asymmetry comes out as 0.00, and 55Mn's coupling and highest NQR line as 0.291 and 0.087 MHz. Only Vzz is given as a value, and it shows only that the gradient is near zero, since in a metal so small a one may be mostly the k-mesh's noise.", "Where the asymmetry is near 1, Vzz's sign and axis say little.", "The remaining notes are on the crystal's structure and ground state.", "The crystal's relaxation moved far from the starting structure.", "The magnetic order is undecided, since the lowest states are too close to rank with confidence.", "The electrons with a U may settle in several states, and this is the lowest that a search found in this cell.", "The ground state's Fermi level lies less than 0.1 eV below a gap of about 1.8 eV, with 1 hole between them for every 34 atoms. A functional without exact exchange, or a high symmetry, can spread out a carrier that the real crystal traps.", "The crystal comes out as a metal with its U, which suits insulators: a U favours moments, and an order of charges or orbitals that would open a gap can be missed."]}, "run_times": {"this_property": ["r²SCAN+U single point with electric field gradients (34 atoms, 294 k-points, spin-polarised): 4.5 min on 16 vCPUs (Intel Xeon).", "r²SCAN+U single point with electric field gradients on a coarser k-mesh as a check (34 atoms, 5×5×5 k-mesh, spin-polarised): 2.2 min on 16 vCPUs (Intel Xeon).", "r²SCAN+U single point (34 atoms, 6×6×6 k-mesh, spin-polarised): 6.3 min on 16 vCPUs (AMD EPYC).", "Together these used 3.5 vCPU-hours."]}}